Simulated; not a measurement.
{"formula": "ErFe4Al8", "space_group": "I4/mmm", "property": "optical response and colour of a metal", "method": {"name": "r²SCAN", "program": "our DFT code", "known_error": "In our tests on 21 metals, its reflectance near 633 nm missed the measured one by 4 percentage points in the median, but by 19 to 28 in copper, TiN and AuAl₂, and in an earlier test by 38 in VN."}, "notes": ["The spectrum is that of independent particles, without local fields or spin–orbit coupling. The free electrons' damping isn't calculated, but taken as 0.1 eV. The transitions between bands are smeared by 0.1 eV, and their lifetimes, which would smooth peaks and dips, are left out.", "A reflectance is a flat surface's at normal incidence, and the colour is that of its mirror reflection in daylight. They and ε are means over polarisations. The film is free-standing and has that mean ε, and the sunlight is AM1.5G. The sphere is far smaller than the wavelength, and a value for a range is a mean over photon energy.", "These are the figures of the magnetic order that is given, and can change much with that order. The plasma energy and colour can be far off if the moments are false. The 4f electrons of Er are held in the core, so every transition from or to them is missing.", "The lowest plasmon is taken as the first energy at which ε₁ rises through zero with an ε₂ under 2, or under 5 if that zero is sharp. The strongest peak of energy loss can lie far higher. Over 8 eV ε₁ often grazes zero, so the plasmon can be many eV wide, and another zero could have counted. Its energy hasn't been tested against measurement.", "The remaining notes are on the crystal's structure and ground state.", "Er is calculated as trivalent, with its 4f electrons held in the core, so their moment and levels are left out. Its PAW file is pslibrary's, regenerated with an added f projector that was set by agreement with VASP.", "r²SCAN can give a metal moments that are too large, or that the real one lacks, and can choose the wrong order."], "structure": {"cell": {"a": 8.686, "c": 4.99}, "sites": [["Er", "2a", 0, 0, 0], ["Fe", "8f", 0.25, 0.25, 0.25], ["Al", "8i", 0.3409, 0, 0], ["Al", "8j", 0.2785, 0.5, 0]], "relaxed_in": "r²SCAN", "starting_structure": "a calculated one from the Materials Project"}, "values": {"unscreened_plasma_energy_of_free_electrons_eV": 3.98, "least_unscreened_plasma_energy_over_polarisations_eV": 3.02, "polarisation_of_plasmon_and_onset": "across c", "lowest_plasmon_eV": 17.52, "interband_onset_eV": null, "reflectance_percent": {"450 nm": 47, "550 nm": 46, "633 nm": 52, "650 nm": 52}, "permittivity_at_633_nm": {"ε1": 0.11, "ε2": 18}, "interband_ε2": {"0.5 eV": 56, "0.75 eV": 37, "1 eV": 31, "1.25 eV": 29, "1.5 eV": 22, "2 eV": 17, "3 eV": 15, "5 eV": 12}, "colour_CIELAB": {"L*": 75, "a*": 4, "b*": 0, "C*": 4}, "sunlight_absorbed_by_an_opaque_piece_percent": 44, "daylight_through_a_10_nm_film_percent": 29, "width_of_hyperbolic_range_eV": 0.0, "absorption_of_a_small_sphere_in_water_um2_per_um3": {"400 to 700 nm": 15, "700 to 1350 nm": 5.6}, "mean_interband_ε2_from_800_to_2500_nm": 33}, "ground_state": {"method": "r²SCAN", "program": "our DFT code", "energy_above_hull_meV_per_atom": 0, "magnetic_order_without_4f_moments": "ferromagnetic"}, "notes_on_the_results": {"notes": ["The free electrons' plasma energy is 3.98 eV (4.4 across c and 3.0 along c). The plasmon is given for light polarised across c, where the crystal conducts best. That polarisation's ε₁ first rises through zero at 2.21 eV, but with an ε₂ of 15 that is too damped to count as a plasmon. The lowest zero that is sharp, or has little loss, is the plasmon at 17.52 eV.", "For light polarised across c, the ε₂ of the transitions between bands is already over 1 at 0.3 eV, the lowest energy that is looked at, so no onset is given. A clear window, in which it stays under 1 just above the plasmon, is looked for only where the plasmon lies under 5 eV.", "At 633 nm, by axis, ε is −1.8 + 17i across c and 3.9 + 18i along c. Depending on the polarisation, it reflects 53% across c and 49% along c, a contrast of 4 points.", "The absorption of a small sphere of it in water has no strong, clear peak between 0.5 and 5 eV, but rises to 43 μm² per μm³ by 5 eV. The sphere's plasmon needs ε₁ near −3.5 and a small ε₂.", "From 0.61 eV to 2.20 eV, ε₁ is negative for one polarisation and positive for another. But to count as hyperbolic it has to be larger in size than ε₂ in both, and no such range is 0.05 eV wide. Within that stretch it comes nearest at 0.96 eV, where ε is −16 + 34i across c and 13 + 31i along c."]}, "run_times": {"this_property": ["Our DFT code, r²SCAN single point with independent-particle optics (13 atoms, 500 k-points, 83 empty bands, spin-polarised): 12 min on 16 vCPUs (AMD EPYC)."]}}